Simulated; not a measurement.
{"formula": "Rb2HfTeS2", "space_group": "Cmcm", "property": "refractive index and optical absorption", "method": {"name": "r²SCAN+rVV10 by independent particles, moved to HSE06's gap, without excitons, local fields, phonons or spin–orbit coupling", "program": "dft", "known_error": "In our tests on 54 crystals with direct gaps over 1.2 eV, it missed the refractive index measured below the gap by 3% on average, while Abbe numbers were about a quarter too high, and absorption near the edge was often only half the measured."}, "notes": ["If p, d or f levels of Te form a band edge, spin–orbit coupling mixes them, which can brighten a weak or forbidden transition, though not one that parity forbids, and can shrink the spread between polarisations.", "The onsets share the error of HSE06's gap. In our tests on 150 semiconductors to which it gave 1 to 4 eV, HSE06 missed the measured gap by 0.3 eV on average, and was up to about 1 eV too narrow in ionic ones.", "Coordinates of k are in the reciprocal axes of the conventional cell.", "The remaining notes are on the crystal's structure and ground state.", "The gap in r²SCAN+rVV10 is typically 20 to 30% too narrow, by our tests."], "values": {"refractive_index_at_long_wavelengths": 2.22, "electronic_permittivity": 4.91, "refractive_index_at_589_nm": 2.4, "refractive_index_at_589_nm_by_polarisation": {"along a": 2.24, "along b": 2.46, "along c": 2.49}, "birefringence_at_long_wavelengths": 0.152, "birefringence_at_589_nm": 0.244, "abbe_number": null, "onset_of_direct_absorption_at_1_per_μm_eV": 2.69, "onset_above_band_gap_eV": 0.5, "onset_of_direct_absorption_at_10_per_μm_eV": 2.92, "direct_absorption_at_589_nm_per_μm": 0, "efficiency_of_an_ideal_solar_cell_0.5_μm_thick_by_direct_absorption_percent": 8.9}, "structure": {"cell": {"a": 11.993, "b": 9.563, "c": 6.79}, "sites": [["Rb", "8g", 0.1664, 0.1834, 0.25], ["Hf", "4c", 0, 0.5712, 0.25], ["Te", "4c", 0, 0.8534, 0.25], ["S", "8e", 0.3585, 0, 0]], "relaxed_in": "r²SCAN+rVV10", "starting_structure": "a guess, made by putting other elements into another crystal's structure, and relaxing or resizing it with learned potentials"}, "ground_state": {"method": "r²SCAN+rVV10", "program": "dft", "energy_above_hull_meV_per_atom": 0, "magnetic_order": "none"}, "notes_on_the_results": {"notes": ["Every transition is moved up by 0.47 eV, which makes the least direct gap 2.19 eV, as in HSE06. That is also its band gap.", "The transition across r²SCAN+rVV10's least direct gap, at the zone-boundary point k = (1, 0, 0), is weak: its Kane energy 2|p|²/m is 0.06 eV, as a mean over polarisations (0.00 along a, 0.00 along b and 0.17 along c). The first transition at that point whose mean Kane energy is 1 eV or more lies 0.70 eV higher.", "Direct absorption that is under 1 per μm, but can still matter in a thick piece, begins at the least direct gap of 2.19 eV.", "Some polarisation reaches 1 per μm at 2.65 eV, and at 3.35 eV all of them do, a spread of 0.69 eV. By axis, it is first reached at 2.65 eV along a, 3.35 eV along b and 2.76 eV along c.", "Up to 9 eV, the mean ε₂, smoothed by 0.1 eV, has peaks of 2.4 at 3.0 eV, 7.4 at 4.2 eV, 4.8 at 6.1 eV and 6.0 at 7.0 eV.", "The mean index rises by 0.2033 from 656 to 486 nm, for an Abbe number of 6.9, which doesn't count, since the crystal absorbs at or near those wavelengths.", "Sunlight (AM1.5G) offers 10.8 mA/cm² above the band gap of 2.19 eV, of which a film 500 nm thick on a mirror, with no reflection at its front, absorbs 5.2. With only the radiative loss of a perfect absorber with that gap, a film's efficiency would be 8.9%."]}, "run_times": {"this_property": ["HSE06 single point with band energies (12 atoms, 36 k-points, bands at 2 k-points): 42 s on 16 vCPUs (Intel Xeon).", "r²SCAN+rVV10 single point with independent-particle optics (12 atoms, 48 k-points, 12-point k-mesh for the optics, 150 bands, k·p interpolation between the k-points): 79 s on 4 vCPUs (Intel Xeon).", "r²SCAN+rVV10 single point with independent-particle optics (12 atoms, 48 k-points, 1 k-point for the optics, 34 empty bands): 34 s on 4 vCPUs (Intel Xeon).", "Together these used 19 vCPU-minutes."]}}